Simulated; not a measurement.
{"formula": "TaPdGe", "space_group": "Pnma", "property": "relaxed structure and formation energy", "method": {"name": "r²SCAN", "program": "dft", "known_error": "On alloys and other crystals with few anions or none in our tests, it missed measured formation enthalpies by 0.05 eV per atom and volumes by 1.5% on average. Its competing phases and elements may have used any of our builds. Put on one zero, their energies agreed within 0.13 meV per atom in nine of ten, but about one magnetic run in fifty ended in another state."}, "notes": ["A learned potential took the relaxation's first steps, and DFT finished it. No distortion of lower symmetry was looked for, except any that an order of spins or orbitals brings, so the crystal may be unstable against one.", "The values with spin–orbit coupling rest on a further run, with no atom moved. All the others leave it out.", "The hull is built from a list of measured and predicted phases of these elements, in the same method. Most of those were relaxed by a learned potential and then loosely by DFT, which in a few left the potential's cell as it was.", "In our tests the cohesive energies of 22 transition metals missed by 0.4 eV per atom on average, and a compound carries its elements' errors in proportion.", "The states at the Fermi level are averaged over about 0.1 eV.", "The formation energy is relative to bcc Ta, fcc Pd (ferromagnetic in r²SCAN, unlike the real metal; the moments lower that metal by about 10 meV per Pd atom) and diamond Ge.", "Our list of phases has no other structure of this formula, so none was compared."], "values": {"formation_energy_eV_per_atom": -0.4, "energy_above_hull_meV_per_atom": 66, "cohesive_energy_eV_per_atom": 5.71, "band_gap_eV": 0.0, "states_at_fermi_level_per_eV_per_atom": 0.5, "unenhanced_sommerfeld_coefficient_mJ_per_K2_per_mol_of_atoms": 1.17, "density_g_per_cm3": 12.65, "volume_Å3_per_atom": 15.76, "magnetic_order": "none", "formation_energy_with_spin_orbit_eV_per_atom": -0.397, "band_gap_with_spin_orbit_eV": 0.0, "states_at_fermi_level_with_spin_orbit_per_eV_per_atom": 0.5, "dimensions_of_bonding": 3, "is_polar": false, "nearest_neighbours_Å": {"Pd–Ge": 2.44, "Ta–Ge": 2.72}, "neighbours": {"Ta": "5 Ge (2 at 2.72, 1 at 2.74 and 2 at 2.80 Å), 6 Pd at 2.91 to 3.26 Å and 4 Ta (2 at 3.03 and 2 at 3.60 Å)", "Pd": "4 Ge (1 at 2.44, 2 at 2.48 and 1 at 2.54 Å), 2 Pd at 2.88 Å and 6 Ta at 2.91 to 3.26 Å [distorted cuboctahedron]", "Ge": "4 Pd (1 at 2.44, 2 at 2.48 and 1 at 2.54 Å) and 5 Ta (2 at 2.72, 1 at 2.74 and 2 at 2.80 Å)"}, "shortest_distances_of_other_pairs_Å": {"Ge–Ge": 3.72}, "lowest_mixture_of_other_formulas": [{"formula": "Ta5Ge3", "space_group": "I4/mcm", "share_of_atoms": 0.508, "formation_energy_eV_per_atom": -0.418, "structure_is_from": "our own calculations"}, {"formula": "Pd2Ge", "space_group": "P-62m", "share_of_atoms": 0.429, "formation_energy_eV_per_atom": -0.522, "structure_is_from": "the Materials Project"}, {"formula": "TaPd3", "space_group": "I4/mmm", "share_of_atoms": 0.064, "formation_energy_eV_per_atom": -0.481, "structure_is_from": "the Materials Project"}], "energy_above_that_mixture_meV_per_atom": 66}, "structure": {"cell": {"a": 6.568, "b": 3.749, "c": 7.679}, "sites": [["Ta", "4c", 0.0278, 0.25, 0.1533], ["Pd", "4c", 0.1486, 0.25, 0.5648], ["Ge", "4c", 0.2717, 0.25, 0.8639]], "relaxed_in": "r²SCAN", "before_relaxation": {"source": "a calculated one from the Alexandria database", "space_group": "Pnma", "cell": {"a": 6.609, "b": 3.778, "c": 7.744}, "sites": [["Ta", "4c", 0.0275, 0.25, 0.1532], ["Pd", "4c", 0.1492, 0.25, 0.5641], ["Ge", "4c", 0.2715, 0.25, 0.8632]]}}, "notes_on_the_results": {"notes": ["The relaxed crystal is itself among the listed phases, one built by analogy with a form of TaNiGe.", "No lower state came from starting with parallel or opposed spins."]}, "run_times": {"relaxation_and_ground_state": ["The learned potential PET-MAD, first guess at the structure, which DFT may not use (12 atoms): 13 s on 4 vCPUs (AMD EPYC).", "r²SCAN single point, 9 runs (12 atoms): from 8 s (168 k-points, light settings) to 20 s (168 k-points, spin-polarised, light settings) on 4 vCPUs (AMD EPYC), summing to 2.0 min.", "r²SCAN single point, 4 runs: from 7 s (12 atoms, 168 k-points, spin-polarised, light settings) to 21 s (24 atoms, 90 k-points, spin-polarised, light settings) on 16 vCPUs (AMD EPYC), summing to 62 s.", "r²SCAN relaxation (12 atoms, 200 k-points, 7 steps): 14 s on 16 vCPUs (AMD EPYC).", "r²SCAN single point with band energies (12 atoms, 240 k-points, bands at 204 k-points): 13 s on 16 vCPUs (AMD EPYC).", "r²SCAN single point with density of states (12 atoms, 108 k-points, 864-point k-mesh for the density of states): 13 s on 16 vCPUs (Intel Xeon).", "r²SCAN+SOC single point with density of states (12 atoms, 108 k-points, 864-point k-mesh for the density of states): 37 s on 16 vCPUs (Intel Xeon).", "Together these used 46 vCPU-minutes."]}}